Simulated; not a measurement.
{"formula": "Sr8SbP4", "space_group": "C2/m", "property": "orbital make-up of the electronic states", "method": {"name": "r²SCAN+rVV10, with Löwdin's projections of the states", "program": "our DFT code", "known_error": "In our tests on 61 crystals, our DFT code and VASP agreed within 0.05 eV on a centre and 1 point on a share nine times in ten, but another choice of orbitals often changes a share by 10 to 60% of itself, and typically moves a centre by 0.1 eV, or by 0.3 for an early metal's d and 0.7 for a metal's p."}, "notes": ["Our DFT code projects the states on free atoms' orbitals, made orthogonal by Löwdin's method, and our own script averages over energy, so counts and shares are approximate.", "A shell's centre is the mean energy of the middle 80% of its filled states, over all its element's atoms, and its marks are the means around their 10% and 90% points. Its count includes its share of the bonds, so a formally empty shell has one too.", "Energies are from the Fermi level, and states are counted down to −17 eV. A shell may have gaps between its marks, so its centre is a mean and needn't be a level. Weight in a distant band can pull a mark far out, and the centre too.", "Densities of states are of both spins, and are converged to about 5%, except beside narrow peaks and in dips. Those at the Fermi level are averaged over about 0.1 eV, so beside a steep edge they take in its tail.", "The rest of the states lies in shells that aren't named, such as most elements' outer s, or in no orbital, as between the atoms. Most metals' empty p shells aren't projected on, so their neighbours' counts and shares take in part of that weight.", "The empty d shell of Sr is projected on for the shares, and not for the counts.", "The d shell of Sr is wide enough to take in part of the neighbours' states, so its weight at the Fermi level can be too high.", "These states are calculated without spin–orbit coupling, which would split Sb 5p."], "caution": "The crystal's structure or ground state is in some doubt; see the notes after the results.", "values": {"filled_shells": {"Sb 5s": {"electrons_per_atom": 1.8, "centre_eV": -8.54, "lower_mark_eV": -8.6, "upper_mark_eV": -8.2}, "Sb 5p": {"electrons_per_atom": 4.9, "centre_eV": -1.61, "lower_mark_eV": -2.6, "upper_mark_eV": -1.0}, "P 3p": {"electrons_per_atom": 5.0, "centre_eV": -1.77, "lower_mark_eV": -2.6, "upper_mark_eV": -1.3}}, "states_at_the_fermi_level_per_eV_per_atom": 0.12, "mean_states_per_eV_per_atom_in_ranges_from_the_fermi_level": {"−1.5 to 0 eV": 0.6, "−0.3 to 0 eV": 0.16, "0 to 0.3 eV": 0.2, "0 to 1.5 eV": 0.49}, "shares_at_the_fermi_level_percent": {"Sr 4d": 46, "P 3p": 10, "Sb 5p": 6, "the rest": 37}, "states_at_the_fermi_level_per_eV_per_atom_of_its_element": {"Sr 4d": 0.091, "Sb 5s": 0.006, "Sb 5p": 0.093, "P 3p": 0.041}}, "structure": {"cell": {"a": 15.273, "b": 8.958, "c": 10.704, "beta": 133.61}, "sites": [["Sr", "4i", 0.0061, 0, 0.6928], ["Sr", "4i", 0.473, 0, 0.6612], ["Sr", "8j", 0.2324, 0.2262, 0.1661], ["Sb", "2a", 0, 0, 0], ["P", "4h", 0, 0.2561, 0.5], ["P", "4i", 0.281, 0, 0.001]], "relaxed_in": "r²SCAN+rVV10", "starting_structure": "a calculated one from the Alexandria database"}, "ground_state": {"method": "r²SCAN+rVV10", "program": "our DFT code", "energy_above_hull_meV_per_atom": 138, "magnetic_order": "ferromagnetic", "kind_of_order_is_decided_in_this_method": false}, "notes_on_the_results": {"notes": ["Within 1.5 eV of the Fermi level the density of states, per eV and atom and averaged over about 0.1 eV, is highest (2.55) at −1.40 eV. It stays above half of that from −1.73 to −1.23 eV, which reaches beyond those 1.5 eV. Within 1.5 eV of the Fermi level it is lowest (0.026) at −0.75 eV.", "The remaining notes are on the crystal's structure and ground state.", "The magnetic order is undecided, since no order with opposed spins was tried. DFT often gives a metal weak moments that the real one lacks, so this one's may not be real."]}, "run_times": {"this_property": ["Our DFT code, r²SCAN+rVV10 single point with density of states, 2 runs (13 atoms, 5×5×5 k-mesh, 10×10×10 k-mesh for the density of states, spin-polarised): 3.1 to 3.9 min each on 16 vCPUs (AMD EPYC).", "Of these, the runs added for the analysis of the shells (methods run: r²SCAN+rVV10) used 62 vCPU-minutes.", "Of these, the runs added for the analysis of the Fermi level (methods run: r²SCAN+rVV10) used 50 vCPU-minutes.", "A calculation may also rest on runs that weren't added for it."]}}